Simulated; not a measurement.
{"material": "amorphous SiO₂/largely crystalline HfO₂ with an oxide layer of 75% Y and 25% Eu", "family": "dipole layers between amorphous silica and largely crystalline hafnia", "design": {"dopant": "Y", "codopant": "Eu", "share": 25}, "added_cations_1e14_per_cm2": {"Eu": 1.81, "Y": 5.44}, "method": "Learned potentials made this structure. NEP89 quenched the two films, and PET-MAD relaxed them, and then, with every mass set to 25 u, melted the middle of the stack at 5000 K, held it at 3200 K for 4.5 ps, cooled it to 1400 K in 9 ps and then to 100 K, and relaxed it. r²SCAN in VASP at 420 eV (PAW, Γ point, dipole correction) then relaxed it for up to 12 steps, towards 0.12 eV/Å. Atoms tagged 0 stayed where the potentials put them, and those tagged 2 moved as one body. A threshold shift is the vacuum step of a blank, which is the same stack with a layer of HfO₂, less this stack's. The learned potential is poor for open 4f shells, so it melted Y in place of Eu, and only the DFT relaxation tells the two apart. There Eu is trivalent, with its 4f electrons held in the core, so their levels are left out of the gap. Our DFT code has no PAW file of Eu, Gd or Yb with 4f in the core, so VASP calculated these cells. The undoped ones are our DFT code's.", "check_against_measurements": "This method missed its check: for six elements, differences between mean shifts were 0.32 V off, where 0.25 was allowed and predicting no change gives 0.44. That supports a large change's direction, and not its size. The other quantities are unchecked. No measured shift was compared for Eu. Measured with Y alone, in other stacks: −0.14 V for 0.1 nm of its oxide, and −0.22 V for 0.7 nm (Zheng et al., IEEE Transactions on Electron Devices, 2022).", "limits": "There is no silicon channel, gate metal or fixed charge, and the layer was put at the interface by hand. The potentials have no explicit long-range electrostatics. PET-MAD's energies favour large dipoles more than r²SCAN's do, so it probably exaggerates differences between layers. The slab's free faces can set its gap. The melt's height is fixed by an assumed volume for each oxide, which the added thickness mostly repeats.", "note": "This is one small glass. Its step scatters from glass to glass by 0.6 to 1.2 V, depending on the layer, so only the mean of many is a prediction. A state's shares are of its weight inside VASP's PAW spheres, and another division would give other shares.", "zero_of_the_shifts": "The blank only adds HfO₂ to HfO₂, which should shift nothing, yet its vacuum step lies 0.26 ± 0.05 V from that of the stack with no layer, for an unknown cause. So the zero of these shifts is unsure by about that much, and those from the blank were mostly more negative than the measured ones.", "threshold_shift_of_all_cells_V": {"mean": -0.601, "standard_error": 0.073, "cells": 128, "mean_from_the_stack_with_no_layer": -0.336}, "r2SCAN": {"vacuum_step_hafnia_less_silica_eV": 0.614, "slab_gap_eV": 2.078, "highest_filled_state_shares": {"O": 0.94, "Si": 0.0, "Hf": 0.06, "Y": 0.0, "Eu": 0.0}, "lowest_empty_state_shares": {"O": 0.5, "Si": 0.46, "Hf": 0.0, "Y": 0.04, "Eu": 0.0}, "threshold_shift_V": -1.612, "largest_force_left_eV_per_angstrom": 0.127, "dopants": {"Eu": {"effective_coordination_number": 6.13, "oxygen_bond_angstrom": 2.345, "share_of_its_oxygens_on_Si": 0.5, "share_of_its_oxygens_on_Hf": 0.58}, "Y": {"effective_coordination_number": 4.95, "oxygen_bond_angstrom": 2.252, "share_of_its_oxygens_on_Si": 0.35, "share_of_its_oxygens_on_Hf": 0.65}}, "Si_O_Si_bridges": 40, "oxygens_on_one_Si": 15, "O_O_bonds": 0}, "structure_from_the_learned_potentials": {"cell_angstrom": [10.5, 10.5, 30.0], "elements": "O O Si Si Si Si O Si O O O Si O O O O O O O O Si Si Si Si O O O O O O O Si O O O O O O Si O Si O O O Si Si Si Si O O Si Si Si O O O Si O O O O O O Si Si Si O O O O O O Hf O O O Hf O Hf O O Hf Hf O Hf O O O O Hf O Hf Hf O O O O O O O O O O O O O O O O Hf O O Hf Hf O Hf O O O O Hf Hf Hf O Hf Hf Hf Hf O O O O O O Hf O O O O Hf Hf O O Hf O Y Y Eu O O Y O O Eu O O Y O O O Y O Y O", "tags": "01000011111001110101001001000010001001101101101111101111101100010011000011211122222122212221112211222121211111121222211212121221121122211211212111111111111111111111", "positions_angstrom": [[1.488, 1.186, 7.292], [3.523, 1.401, 10.364], [5.208, 3.607, 6.636], [2.001, 6.512, 8.857], [0.108, 1.765, 7.986], [2.524, 10.424, 7.066], [9.436, 10.319, 10.724], [6.833, 0.544, 14.064], [3.043, 3.209, 12.636], [9.727, 7.869, 16.202], [7.172, 0.938, 10.436], [10.142, 4.735, 8.286], [2.964, 9.984, 8.585], [7.232, 8.865, 11.103], [4.815, 9.69, 10.621], [8.071, 0.303, 15.064], [0.076, 7.246, 5.492], [7.326, 3.504, 11.054], [6.92, 10.474, 6.504], [7.366, 7.41, 14.83], [5.449, 0.636, 6.838], [6.545, 5.991, 6.778], [5.135, 2.308, 15.893], [3.738, 6.014, 6.501], [5.057, 3.62, 8.252], [5.321, 2.101, 11.999], [7.717, 6.801, 6.022], [5.443, 2.107, 6.159], [2.614, 6.814, 5.668], [1.752, 9.341, 6.134], [2.308, 7.051, 10.293], [5.653, 4.68, 9.316], [9.348, 0.839, 7.477], [1.266, 7.563, 7.861], [10.389, 3.829, 14.131], [9.539, 5.99, 7.466], [3.376, 6.123, 8.086], [1.983, 8.738, 12.92], [8.937, 3.874, 11.004], [9.103, 8.836, 6.607], [5.76, 9.038, 11.78], [0.439, 1.635, 9.546], [10.342, 3.314, 7.506], [9.622, 2.471, 11.503], [6.843, 2.022, 11.594], [9.23, 7.217, 6.422], [3.706, 1.889, 11.959], [8.748, 6.841, 15.314], [7.611, 1.569, 12.981], [9.121, 4.338, 9.487], [10.36, 1.12, 10.937], [4.172, 0.146, 9.463], [1.867, 10.324, 13.097], [1.506, 5.511, 12.957], [9.435, 5.035, 11.981], [0.86, 0.728, 12.115], [10.454, 5.193, 13.249], [7.96, 9.428, 8.702], [4.952, 5.003, 10.641], [6.122, 9.842, 13.202], [6.523, 4.466, 6.21], [3.907, 4.44, 6.073], [3.986, 0.092, 6.319], [7.934, 9.999, 10.212], [1.427, 7.761, 6.244], [8.323, 10.082, 7.275], [5.575, 1.248, 14.752], [4.608, 3.695, 15.275], [5.176, 6.732, 6.311], [1.083, 5.178, 8.897], [6.45, 5.825, 8.428], [5.37, 0.556, 8.458], [7.436, 10.119, 20.207], [1.305, 6.867, 18.44], [7.546, 4.134, 22.685], [9.875, 6.509, 14.093], [3.087, 6.647, 17.215], [9.195, 5.116, 20.854], [7.547, 7.914, 24.064], [0.551, 6.668, 22.483], [4.046, 4.139, 22.695], [5.797, 5.25, 22.969], [4.044, 7.917, 24.07], [9.908, 2.608, 20.165], [5.797, 0.006, 22.977], [0.546, 4.138, 22.695], [9.296, 1.368, 24.457], [7.276, 9.718, 18.243], [2.295, 1.373, 24.464], [4.046, 2.669, 24.088], [5.796, 1.37, 24.455], [0.496, 5.622, 19.837], [7.663, 6.455, 20.124], [4.097, 7.253, 18.915], [2.296, 9.066, 24.501], [2.296, 3.818, 24.508], [6.651, 8.215, 20.208], [5.222, 9.345, 16.482], [9.293, 3.814, 24.506], [0.549, 9.392, 22.685], [4.039, 1.42, 22.502], [5.119, 6.64, 16.603], [2.295, 6.623, 24.448], [9.305, 10.371, 20.916], [7.545, 1.416, 22.499], [5.672, 0.252, 20.894], [0.904, 4.179, 18.444], [6.132, 5.189, 20.816], [9.62, 2.262, 16.316], [2.83, 4.37, 14.432], [3.92, 2.854, 19.602], [4.034, 6.668, 22.484], [0.385, 0.908, 20.069], [0.548, 7.916, 24.069], [5.798, 9.062, 24.496], [2.296, 0.012, 22.982], [7.546, 9.388, 22.678], [2.137, 5.281, 20.828], [9.551, 7.264, 19.502], [4.045, 9.393, 22.685], [10.418, 8.456, 18.039], [0.546, 2.669, 24.089], [3.401, 10.072, 16.981], [9.298, 6.618, 24.436], [3.878, 0.957, 20.22], [9.296, 5.249, 22.968], [2.296, 5.256, 22.973], [5.751, 8.251, 18.178], [9.979, 10.361, 18.494], [5.799, 3.815, 24.507], [7.497, 1.588, 19.441], [1.748, 5.855, 15.759], [5.794, 6.621, 24.435], [0.548, 1.42, 22.502], [7.546, 2.667, 24.085], [7.069, 6.739, 18.215], [3.659, 4.809, 17.893], [9.295, 9.059, 24.494], [4.191, 10.029, 18.764], [8.073, 3.225, 20.416], [9.298, 0.006, 22.978], [3.194, 8.217, 15.682], [7.545, 6.662, 22.481], [2.602, 3.023, 17.9], [1.097, 0.036, 14.533], [3.482, 6.278, 11.852], [6.586, 4.953, 17.035], [1.229, 7.97, 14.845], [7.736, 4.358, 18.868], [1.947, 3.246, 15.968], [8.062, 1.086, 17.343], [5.08, 7.722, 12.338], [1.606, 9.136, 17.239], [5.192, 7.762, 14.707], [3.286, 0.596, 12.888], [2.169, 0.189, 20.893], [9.926, 1.573, 14.383], [6.444, 2.639, 16.791], [1.919, 1.321, 18.666], [3.913, 1.591, 16.741], [4.121, 5.262, 20.06], [8.574, 5.418, 16.091], [10.488, 4.257, 16.427], [3.933, 5.95, 13.986]]}, "structure_after_r2SCAN": {"cell_angstrom": [10.5, 10.5, 30.0], "elements": "O O Si Si Si Si O Si O O O Si O O O O O O O O Si Si Si Si O O O O O O O Si O O O O O O Si O Si O O O Si Si Si Si O O Si Si Si O O O Si O O O O O O Si Si Si O O O O O O Hf O O O Hf O Hf O O Hf Hf O Hf O O O O Hf O Hf Hf O O O O O O O O O O O O O O O O Hf O O Hf Hf O Hf O O O O Hf Hf Hf O Hf Hf Hf Hf O O O O O O Hf O O O O Hf Hf O O Hf O Y Y Eu O O Y O O Eu O O Y O O O Y O Y O", "tags": "01000011111001110101001001000010001001101101101111101111101100010011000011211122222122212221112211222121211111121222211212121221121122211211212111111111111111111111", "positions_angstrom": [[1.488, 1.186, 7.292], [3.527, 1.38, 10.356], [5.208, 3.607, 6.636], [2.001, 6.512, 8.857], [0.108, 1.765, 7.986], [2.524, 10.424, 7.066], [9.401, 10.229, 10.758], [6.847, 0.378, 14.013], [2.938, 3.04, 12.66], [9.675, 7.576, 16.286], [7.128, 0.84, 10.472], [10.142, 4.735, 8.286], [2.964, 9.984, 8.585], [7.194, 8.707, 11.011], [4.804, 9.63, 10.576], [8.089, 0.104, 14.991], [0.076, 7.246, 5.492], [7.36, 3.393, 11.042], [6.92, 10.474, 6.504], [7.391, 7.283, 14.793], [5.449, 0.636, 6.838], [6.545, 5.991, 6.778], [5.048, 2.013, 15.85], [3.738, 6.014, 6.501], [5.057, 3.62, 8.252], [5.295, 2.083, 12.005], [7.717, 6.801, 6.022], [5.443, 2.107, 6.159], [2.614, 6.814, 5.668], [1.752, 9.341, 6.134], [2.308, 7.033, 10.296], [5.653, 4.68, 9.316], [9.348, 0.839, 7.477], [1.266, 7.563, 7.861], [10.396, 3.672, 14.2], [9.539, 5.99, 7.466], [3.376, 6.123, 8.086], [2.147, 8.54, 12.982], [8.967, 3.758, 11.014], [9.103, 8.836, 6.607], [5.732, 8.907, 11.716], [0.409, 1.56, 9.535], [10.342, 3.314, 7.506], [9.67, 2.354, 11.519], [6.818, 1.949, 11.617], [9.23, 7.217, 6.422], [3.691, 1.793, 11.973], [8.726, 6.632, 15.299], [7.586, 1.489, 12.991], [9.157, 4.291, 9.507], [10.382, 0.996, 10.933], [4.172, 0.146, 9.463], [1.936, 10.134, 13.042], [1.48, 5.349, 12.992], [9.435, 4.891, 12.026], [0.964, 0.497, 11.982], [10.438, 5.029, 13.31], [7.96, 9.428, 8.702], [4.942, 4.988, 10.637], [6.167, 9.715, 13.093], [6.523, 4.466, 6.21], [3.907, 4.44, 6.073], [3.986, 0.092, 6.319], [7.905, 9.916, 10.234], [1.427, 7.761, 6.244], [8.323, 10.082, 7.275], [5.538, 0.993, 14.695], [4.496, 3.393, 15.231], [5.176, 6.732, 6.311], [1.083, 5.178, 8.897], [6.45, 5.825, 8.428], [5.37, 0.556, 8.458], [7.595, 9.79, 20.099], [1.422, 6.696, 18.485], [7.686, 3.52, 22.569], [9.874, 6.37, 14.099], [3.169, 6.24, 17.268], [9.329, 4.724, 20.718], [7.687, 7.3, 23.948], [0.691, 6.054, 22.367], [4.186, 3.525, 22.579], [5.937, 4.636, 22.853], [4.184, 7.303, 23.954], [9.947, 2.149, 20.208], [5.937, -0.608, 22.861], [0.686, 3.524, 22.579], [9.436, 0.755, 24.341], [7.331, 9.32, 18.163], [2.435, 0.759, 24.348], [4.186, 2.055, 23.972], [5.936, 0.757, 24.339], [0.657, 5.418, 19.92], [7.806, 6.201, 20.17], [4.201, 6.833, 18.933], [2.436, 8.452, 24.385], [2.436, 3.204, 24.392], [6.76, 7.88, 20.173], [5.237, 9.077, 16.482], [9.433, 3.2, 24.39], [0.689, 8.778, 22.569], [4.179, 0.806, 22.386], [5.208, 6.347, 16.609], [2.435, 6.009, 24.332], [9.465, 9.827, 20.841], [7.685, 0.802, 22.383], [5.786, -0.249, 20.805], [0.989, 3.96, 18.52], [6.441, 4.55, 20.58], [9.609, 1.98, 16.325], [2.733, 4.155, 14.493], [3.955, 2.407, 19.57], [4.174, 6.054, 22.368], [0.472, 0.521, 20.089], [0.688, 7.302, 23.953], [5.938, 8.448, 24.38], [2.436, -0.602, 22.866], [7.686, 8.774, 22.562], [2.32, 4.807, 20.75], [9.608, 6.971, 19.513], [4.185, 8.779, 22.569], [10.44, 8.207, 18.038], [0.686, 2.055, 23.973], [3.39, 9.754, 17.008], [9.438, 6.005, 24.32], [4.015, 0.519, 20.222], [9.436, 4.635, 22.852], [2.436, 4.642, 22.857], [5.807, 7.876, 18.158], [9.916, 10.065, 18.476], [5.939, 3.201, 24.391], [7.492, 1.215, 19.383], [1.744, 5.573, 15.829], [5.934, 6.008, 24.319], [0.688, 0.807, 22.386], [7.686, 2.053, 23.969], [7.045, 6.239, 18.326], [3.78, 4.399, 17.858], [9.435, 8.445, 24.378], [4.191, 9.594, 18.75], [8.162, 2.945, 20.134], [9.438, -0.608, 22.862], [3.213, 7.864, 15.908], [7.685, 6.048, 22.365], [2.571, 2.682, 17.923], [1.106, -0.118, 14.428], [3.39, 6.199, 11.925], [6.623, 4.583, 16.988], [1.245, 7.776, 14.948], [8.222, 3.739, 18.376], [1.864, 2.989, 16.028], [8.041, 0.788, 17.286], [5.039, 7.598, 12.274], [1.456, 9.005, 17.044], [5.201, 7.553, 14.709], [3.341, 0.435, 12.831], [2.304, -0.298, 20.791], [9.975, 1.407, 14.397], [6.353, 2.317, 16.761], [1.86, 0.984, 18.607], [3.854, 1.258, 16.698], [4.308, 4.803, 20.008], [8.506, 5.166, 15.96], [10.35, 3.976, 16.619], [3.874, 5.734, 14.023]]}, "run_times": ["melt and quench of 2 cells with the learned potential PET-MAD, 64 runs (164 atoms): 2,312 to 5,777 s each on 4 vCPUs (AMD EPYC, Intel Xeon).", "r²SCAN relaxation in VASP, 128 runs (164 atoms): 1,114 to 4,416 s each on 16 vCPUs (AMD EPYC, Intel Xeon).", "HSE06 single point in VASP, 4 runs (164 atoms): 1,417 to 2,151 s each on 16 vCPUs (AMD EPYC)."]}